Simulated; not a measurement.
{"step": "TiF4* + Al* → TiF3* + AlF*", "covered_by": "Al*, 24 in the cell, or 17.1 a nm²", "face": "Al₃Ti(110)", "about": "Part of a network of reactions for the thermal atomic layer deposition of Al3Ti on itself. The slab was cut from the crystal at rev-vdW-DF2's lattice (a = 3.833, c = 8.610 Å), and is 8.1 Å thick, with its lowest 57% of atoms held and Al outermost. In rev-vdW-DF2 it had the lowest surface energy of 23 endings of 9 low-index faces that aren't polar, each in its smallest cell, at chemical potentials midway between those of the film's equilibria with its two neighbouring solids. In rev-vdW-DF2's tests of this slab with Cl, CO and an adatom, a finer k-mesh than the energies' moved an energy of adsorption by up to 0.03 eV (1.9%), a wider cell (where the site was the same) by 0.007 eV (0.5%), and more held layers by 0.07 eV (4.5%), where the percentages are of those energies' mean size.", "method": "Plane-wave PAW DFT in our DFT code. rev-vdW-DF2 made the structures and vibrations, from starts that learned potentials proposed, and r²SCAN+rVV10, optB88-vdW and RPBE are single points on those structures. optB88-vdW is close kin to rev-vdW-DF2, so their agreement shows little. RPBE has no dispersion, so it binds large fragments too weakly, to the slab and to each other. A star marks what is adsorbed. Energies are electronic, with no zero-point energy unless they say so. PET-MAD ran with D3 dispersion. The slab is Al66Ti18, with its lowest 48 atoms held, in a cell of 1.40 nm² by 30 Å, with a dipole correction. Its k-mesh is 2×2 shifted for structures and 3×3 shifted for energies, which are extrapolated from a Gaussian smearing of 0.2 eV. Each energy had a search for lower electronic states. rev-vdW-DF2's also tested for a magnet, and the other methods have spin only where it found one. In a bond or a structure the slab's atoms are marked (s) and the layer's (l), and z is from the slab's highest atom under the layer alone. Atoms count as bonded within 1.22 times the sum of their covalent radii plus 0.1 Å, and hollows of different stacking aren't told apart. Wavenumbers are with the slab held still, so by the reduced mass the stretch of a bond to one of its atoms is too low, by up to about half where that atom is much the lighter. The layer is held still too, so the stretch of a heavy atom's bond to one of its light atoms can be several times too low. The layer serves as the surface. Its atoms stay near their places in the lowest arrangement found in which all touch the slab, and none of the slab's moves by over about 1.8 Å. Each energy is taken against that layer alone. Whatever the equation names is added to the whole layer. Whether such a layer would form, or last at a process's temperature, isn't tested here. Each reactant and product is at its lowest found, in a cell of its own with the whole layer. But TiF4* was sought by landing the free molecule, so a lower form may lie behind a barrier. A path may pass through such a form, and the values still count from the given one.", "the_layer_alone_in_rev-vdW-DF2": {"copies_by_their_bonds": {"Al to 1 Al": 12, "Al to 5 Al": 6, "Al to 4 Al and 1 Ti": 6}, "contacts_of_bonding_length_between_copies": {"Al–Al": 72}}, "search": "The learned potential PET-MAD began 18 scans and 40 guesses with the bonds half made, and refined the lowest. DFT tried 3 of its lowest paths, and a lower one may exist. Moves between sites are taken to be faster than the step.", "known_errors": ["Against 15 barriers of small molecules on Ru, Rh, Ir and NiAl, derived from measurements (three are those of functionals that match molecular beams, one of them RPBE), the mean absolute error was 0.41 eV (46% of the mean size) in rev-vdW-DF2, 0.50 (55%) in r²SCAN+rVV10, 0.35 (39%) in optB88-vdW and 0.16 (18%) in RPBE. On average rev-vdW-DF2 put the 7 from the gas 0.56 eV (77%) too low, the 5 splittings on the surface 0.29 eV (31%) too low and the 3 recombinations 0.28 eV (22%) too high. In rev-vdW-DF2, 29 differences between them of over 0.2 eV (0.87 on average) were 58% off, and 86% had the right sign. So rev-vdW-DF2 missed our pass mark (0.2 eV and 25%, with differences under 50% off and 85% right in sign). RPBE met it. Trends between faces are barely tested. No measured case had a halogen, a precursor or a large ligand, or was on Mo or a silicide.", "In all 26 whole reactions that were checked against tabulated enthalpies (of metal halides, carbonyls and RuO₄), all four methods put the way from the gaseous precursor to the film too far uphill, by a mean 1.6 to 1.9 eV a molecule (47% to 57% of the mean size). Their spread doesn't show this error, and how it's shared among the steps is unknown.", "That check is of clean faces. Among spectators only two values were checked, water's binding among O on Ru and CO's barrier to burning among O on Rh (with 0.44 of a layer, against the measured 0.5), and the mean absolute error was 0.18 eV (20% of the mean size) in rev-vdW-DF2, 0.33 (37%) in r²SCAN+rVV10, 0.18 (21%) in optB88-vdW and 0.27 (30%) in RPBE. These are too few for a pass.", "A lower arrangement may exist. A fragment that is no step's reactant has seldom had such a start.", "Of 161 random states and tops on covered faces, a search twice as long from another seed found one lower by over 0.1 eV for 29 (18%), by 1.12 eV at most, and only a higher one for 25. It found one for 1 of the 2 that had none.", "In 14 random cases with no spin in the narrower cells, VASP's r²SCAN+rVV10 gave the saddles' heights over their two ends within 0.008 eV of this program's on average (1.0% of their mean size), and 0.04 eV at worst."], "outcome": "The top is a saddle that was converged on DFT's forces, with a negative curvature along its mode. DFT relaxations from its two sides gave the structures before and after it. Those could stop at 0.05 eV/Å, so either may be a shelf and no true minimum. It's the highest point of a path of several stages, not all of which DFT followed. The reactants are still whole on both sides of this saddle, so it only changes how they're bound. A further search went on from there towards the products, and its top lies 0.27 eV lower in rev-vdW-DF2.", "top_above_the_reactants_eV": {"covered": {"rev-vdW-DF2": 0.07, "r²SCAN+rVV10": 0.09, "optB88-vdW": 0.14, "RPBE": -0.15, "range": "0.29 eV, 258% of their mean size (0.07 eV without RPBE)"}, "clean": {"rev-vdW-DF2": 0.89, "r²SCAN+rVV10": 0.82, "optB88-vdW": 0.89, "RPBE": 0.87}}, "rise_of_the_top_from_the_clean_face_eV": {"rev-vdW-DF2": 1.33, "r²SCAN+rVV10": 1.59, "optB88-vdW": 1.22, "RPBE": 0.89, "range": "0.70 eV, 56% of their mean size (0.37 eV without RPBE)", "signs": "agree"}, "rates": {"about": "By transition-state theory, at kT/h over the highest in free energy of the top and the two sides, with no tunnelling, diffusion or count of equivalent paths. Where two fragments meet, a constant is per site, and is to be multiplied by both coverages. The adsorbate's atoms vibrate harmonically on a rigid slab, with imaginary modes and those under 50 cm⁻¹ raised to that, which understates the entropy of what is loosely bound. They leave out the layer's own vibrations and the entropy of its arrangements. The products apart have no energy here, so no rise to them is counted.", "°C": [200, 300, 400], "forward": {"rev-vdW-DF2_zero_point_change_to_the_top_eV": -0.01, "rev-vdW-DF2_prefactor_over_the_top_at_300_°C_per_s": "2.1e+12", "log10_rate_constant_per_s": {"rev-vdW-DF2": [11.7, 11.8, 11.9], "r²SCAN+rVV10": [11.4, 11.6, 11.7], "optB88-vdW": [10.9, 11.2, 11.3], "RPBE": [13.0, 13.1, 13.1], "range": [2.1, 1.9, 1.8], "range_without_RPBE": [0.8, 0.6, 0.6]}}}, "in_rev-vdW-DF2": {"apart": {"TiF4*": "F to 1 Al (×2)", "Al*": "Al to 6 Al"}, "along_the_path": {"before": {"eV_against_the_top_on_the_structures_mesh": -0.02, "parting_Ti1–F5_Å": 1.94, "forming_F5–Al6_Å": 3.65, "bonded": "F to 1 Al (×2); Al to 6 Al"}, "top": {"eV_against_the_top_on_the_structures_mesh": 0.0, "parting_Ti1–F5_Å": 1.95, "forming_F5–Al6_Å": 3.69, "bonded": "F to 1 Al (×2); Al to 6 Al"}, "after": {"eV_against_the_top_on_the_structures_mesh": -0.94, "parting_Ti1–F5_Å": 2.01, "forming_F5–Al6_Å": 3.6, "bonded": "Ti to 4 Al; F to 1 Al (×3); Al to 6 Al"}}, "at_the_top": {"bonds_to_the_slab_Å": {"F4–Al(l)": [1.93], "F5–Al(l)": [1.89], "Al6–Al(l)": [2.73, 2.75, 2.79, 2.83, 2.84, 2.9]}, "own_bonds_Å": {"Ti1–F2": 1.77, "Ti1–F3": 1.78, "Ti1–F4": 1.93, "Ti1–F5": 1.95}, "bader_charge_e": -0.93, "bader_charges_e": {"Ti1": 2.04, "F2": -0.62, "F3": -0.66, "F4": -0.85, "F5": -0.87, "Al6": 0.04}, "work_function_eV": {"the_layer_alone": 4.32, "with_it": 4.57}, "moment_of_the_cell_μB": 0.87, "wavenumbers_cm-1": "28i 41 50 65 101 115 124 145 158 174 199 206 228 263 420 447 680 736", "structure_Å": "Ti1 0.00 0.00 5.99; F2 0.47 -0.63 7.58; F3 -0.78 1.60 6.05; F4 -1.15 -1.09 4.89; F5 1.44 -0.63 4.83; Al6 2.70 -3.98 3.96; Al(l) -1.27 -1.65 3.04; Al(l) 1.61 -1.49 3.16; Al(l) 0.35 -3.72 2.29; Al(l) 2.93 -4.15 1.25; Al(l) 4.33 -6.05 2.91; Al(l) 1.51 -6.21 2.86; Al(l) 4.28 -2.02 2.78"}}, "notes": ["The equation's Al* is a further atom on the whole layer, which is often bound more weakly than the layer's own, and its coverage isn't the layer's. Handing the same piece to the layer's own atoms is another step, the plain splitting.", "TiF4* is bound differently on the clean face (Ti to 4 Al and 1 Ti; F to 1 Al (×4)), so the two faces' values are of unlike states.", "TiF4* is taken as it lands from the gas, with no full bond from its Ti to the slab. A form with one may be much lower, and may be the one in which it lands on another face.", "The top's structure and vibrations were found without spin. Its single point has spin, which lowers it by 0.20 eV in rev-vdW-DF2.", "The two faces' tops are bound in unlike ways, so their difference includes a change of path.", "Where a top lies below the reactants or the products, the barrier is only the rise to the higher of those."], "doubts": ["Some of these results are doubtful; see the notes after them."], "notes_on_the_results": {"doubts": ["Al* moves an atom of the slab or the layer by 1.48 Å, so it doesn't simply lie on the face as that was cut.", "The top has a force of 0.41 eV/Å in the run that gave its energy.", "The top moves an atom of the slab or the layer by 0.83 Å, so it doesn't simply lie on the face as that was cut.", "The clean face's top has a moment in r²SCAN+rVV10 that differs from rev-vdW-DF2's by over 2 μB, so that energy may include the slab's own magnetism.", "On the clean face, the new bond has already formed in the minimum before the top. DFT didn't follow the way there, so the barrier may be too low."]}, "run_times": ["a search for a fragment's layers with the learned potential PET-MAD (114 atoms): 1,811 s on 16 vCPUs (AMD EPYC).", "anneals by molecular dynamics, and relaxations with a learned potential, and not DFT (108 atoms): 63 s on one shared H100.", "relaxations with a learned potential, and not DFT (108 atoms): 2 s on one shared H100.", "rev-vdW-DF2 relaxation of a slab in our DFT code, 4 runs (108 atoms): 74 to 128 s each on 16 vCPUs (AMD EPYC, Intel Xeon).", "rev-vdW-DF2 single point on a slab in our DFT code, with a search for lower electronic states, 4 runs (108 to 114 atoms): 25 to 777 s each on 16 vCPUs (AMD EPYC, Intel Xeon).", "a search for a fragment's poses with the learned potential PET-MAD (113 atoms): 467 s on 16 vCPUs (AMD EPYC).", "a search for a step's saddles with the learned potential PET-MAD, 2 runs (114 atoms): 1,087 to 2,815 s each on 16 vCPUs (Intel Xeon).", "rev-vdW-DF2 search for a saddle and its ends in our DFT code, with the learned potential PET-MAD choosing the steps, 3 runs (114 atoms): 1,137 to 7,721 s each on 16 vCPUs (AMD EPYC, Intel Xeon).", "r²SCAN+rVV10 single point on a slab in our DFT code, with a search for lower electronic states (108 atoms): 122 s on 16 vCPUs (AMD EPYC).", "optB88-vdW single point on a slab in our DFT code, with a search for lower electronic states (108 atoms): 81 s on 16 vCPUs (Intel Xeon).", "RPBE single point on a slab in our DFT code, with a search for lower electronic states (108 atoms): 51 s on 16 vCPUs (Intel Xeon).", "r²SCAN+rVV10 single point on a slab in our DFT code, with a search for lower electronic states (114 atoms): 795 s on 32 vCPUs (Intel Xeon).", "optB88-vdW single point on a slab in our DFT code, with a search for lower electronic states (114 atoms): 397 s on 32 vCPUs (AMD EPYC).", "RPBE single point on a slab in our DFT code, with a search for lower electronic states (114 atoms): 203 s on 32 vCPUs (AMD EPYC).", "rev-vdW-DF2 force constants of an adsorbate by finite differences in our DFT code (114 atoms): 675 s on 16 vCPUs (Intel Xeon)."]}